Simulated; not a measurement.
{"formula": "Ca2LaRhO6", "space_group": "P2_1/c", "property": "plasma frequency and Fermi velocity", "method": {"name": "r²SCAN", "program": "The DFT code and BoltzTraP2 26.3.1", "known_error": "In our tests on 28 metals, its plasma frequencies missed the measured ones by 13% in the median and were mostly too high, most of all in the magnets Fe and FeSn, at 1.7 and 2.6 times the measured."}, "notes": ["BoltzTraP2 interpolated the bands from 588 irreducible k-points. The sums over the Fermi surface are at 300 K, without spin–orbit coupling. The plasma frequency is Drude's, unscreened. All electrons are taken to have one mean free path λ, which isn't calculated. Correlations that make electrons heavier are left out.", "These are the figures of the magnetic order that is given, and can change much with that order.", "The remaining notes are on the crystal's structure and ground state.", "Without a U, r²SCAN can turn an insulating oxide or halide with moments into a metal.", "r²SCAN can give a metal moments that are too large, or that the real one lacks, and can choose the wrong order."], "caution": "Some of these results are doubtful; see the notes after them.", "structure": {"cell": {"a": 5.585, "b": 5.952, "c": 9.919, "beta": 124.6}, "sites": [["Ca", "4e", 0.2464, 0.0536, 0.7343], ["La", "2a", 0, 0, 0], ["Rh", "2d", 0.5, 0, 0.5], ["O", "4e", 0.1555, 0.0721, 0.2752], ["O", "4e", 0.2534, 0.6714, 0.0465], ["O", "4e", 0.4226, 0.2309, 0.0796]], "relaxed_in": "r²SCAN", "starting_structure": "a calculated one from the Alexandria database"}, "values": {"plasma_frequency_eV": 0.52, "rms_fermi_velocity_1e5_m_per_s": 1.0, "resistivity_times_mean_free_path_1e-16_ohm_m2": 210, "lowest_plasma_frequency_eV": 0.42, "highest_plasma_frequency_eV": 0.57, "resistivity_times_mean_free_path_along_best_axis_1e-16_ohm_m2": 179, "resistivity_times_mean_free_path_along_worst_axis_1e-16_ohm_m2": 282, "spin_polarisation_of_current_percent": -100}, "ground_state": {"method": "r²SCAN", "program": "dft", "energy_above_hull_meV_per_atom": 109, "magnetic_order": "ferromagnetic"}, "notes_on_the_results": {"notes": ["The plasma frequency is 0.57 eV along b, 0.55 at 4° from a and 0.42 at 4° from the normal to the ab plane, with a root mean square of 0.52.", "The resistivity times λ is 179 × 10⁻¹⁶ Ω m² at 3° from a, 194 along b and 282 at 3° from the normal to the ab plane, with a harmonic mean of 210.", "The mean plasma frequency is 0.00 eV for the majority spin and 0.52 eV for the minority spin, which add in squares. In these sums the two spins have 0.00 and 0.14 states per eV and atom. With one relaxation time, the current's spin polarisation is 100%, in favour of the minority spin.", "In this method it has few carriers, whose number rests on a slight overlap of the bands, so these figures are only rough.", "The remaining notes are on the crystal's structure and ground state.", "The gap depends on the magnetic order: on the k-points of the final runs in r²SCAN, an order with opposed spins at +5.9 meV per Rh has a gap of about 0.3 eV, where the given order has none.", "The ground state leaves out spin–orbit coupling, which is strong on Rh, and can change or remove the moments, and with them the order and any gap."]}, "run_times": {"this_property": ["r²SCAN single point with band energies, 6 runs (20 atoms, 432 k-points, spin-polarised): from 50 s (bands at 88 k-points) to 81 s (bands at 294 k-points) on 16 vCPUs, summing to 6.4 min.", "BoltzTraP2, band interpolation and Boltzmann transport, 3 runs (20 atoms, 6 bands): from 2 s (88 irreducible k-points) to 3 s (588 irreducible k-points) on 4 vCPUs (Intel Xeon), summing to 7 s.", "Together these used 1.7 vCPU-hours."]}}